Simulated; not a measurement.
{"formula": "KAlSnS4", "space_group": "I-4", "property": "relaxed structure and formation energy", "method": {"name": "r²SCAN+rVV10", "program": "dft"}, "notes": ["A learned potential took the relaxation's first steps, and DFT finished it. No distortion of lower symmetry was looked for, except any that an order of spins or orbitals brings, so the crystal may be unstable against one.", "The values with spin–orbit coupling rest on a further run, with no atom moved. All the others leave it out.", "The hull is built from a list of measured and predicted phases of these elements, in the same method. Most of those were relaxed by a learned potential and then loosely by DFT, which in a few left the potential's cell as it was.", "The formation energy is relative to bcc K, fcc Al, grey Sn and orthorhombic S₈.", "Our list of phases has no other structure of this formula, so none was compared.", "The gap in r²SCAN+rVV10 is typically 20 to 30% too narrow, by our tests."], "structure": {"cell": {"a": 6.724, "c": 8.48}, "sites": [["K", "2a", 0, 0, 0], ["Al", "2c", 0, 0.5, 0.25], ["Sn", "2b", 0, 0, 0.5], ["S", "8g", 0.1783, 0.24, 0.3448]], "relaxed_in": "r²SCAN+rVV10", "before_relaxation": {"source": "a calculated one from the Alexandria database", "space_group": "I-4", "cell": {"a": 6.802, "c": 8.878}, "sites": [["K", "2a", 0, 0, 0], ["Al", "2c", 0, 0.5, 0.25], ["Sn", "2b", 0, 0, 0.5], ["S", "8g", 0.172, 0.2428, 0.3479]]}}, "values": {"formation_energy_eV_per_atom": -1.029, "energy_above_hull_meV_per_atom": 71, "cohesive_energy_eV_per_atom": 3.95, "band_gap_eV": 3.35, "gap_is_direct": false, "least_direct_gap_eV": 3.39, "density_g_per_cm3": 2.71, "volume_Å3_per_atom": 27.38, "magnetic_order": "none", "formation_energy_with_spin_orbit_eV_per_atom": -1.027, "band_gap_with_spin_orbit_eV": 3.35, "least_direct_gap_with_spin_orbit_eV": 3.39, "dimensions_of_bonding": 3, "is_polar": false, "nearest_neighbours_Å": {"Al–S": 2.27, "Sn–S": 2.4, "K–S": 3.08}, "neighbours": {"K": "8 S (4 at 3.08 and 4 at 3.55 Å) [distorted KS₈ triangular dodecahedron]", "Al": "4 S at 2.27 Å [AlS₄, with angles of 97 and 138°]", "Sn": "4 S at 2.40 Å [SnS₄ tetrahedron, angles 107 to 114°]", "S": "1 Al at 2.27 Å, 1 Sn at 2.40 Å (Al–S–Sn 117°) and 2 K at 3.08 and 3.55 Å"}, "shortest_distances_of_other_pairs_Å": {"K–Al": 3.97, "Al–Sn": 3.97}, "lowest_mixture_of_other_formulas": [{"formula": "KAlS2", "space_group": "C2/c", "share_of_atoms": 0.571, "formation_energy_eV_per_atom": -1.534, "structure_is_from": "Alexandria"}, {"formula": "SnS2", "space_group": "P-3m1", "share_of_atoms": 0.429, "formation_energy_eV_per_atom": -0.521, "structure_is_from": "the Materials Project"}], "energy_above_that_mixture_meV_per_atom": 71}, "notes_on_the_results": {"notes": ["Through its 4 S, Al shares corners with 4 Sn. Through its 4 S, Sn shares corners with 4 Al. That count leaves out K.", "No moments survive from a start with parallel spins.", "The band gap is indirect, from the zone-boundary point k = (0, 0, 1) to Γ. The least direct gap lies at the zone-boundary point k = (0, 0, 1). Here k is in the reciprocal axes of the conventional cell."], "on_the_method": {"known_error": "On compounds with a large volume per atom in our tests, it missed measured formation enthalpies by 0.06 eV per atom and volumes by 1.7% on average. Its competing phases and elements may have used any of our builds. Put on one zero, their energies agreed within 0.13 meV per atom in nine of ten, but about one magnetic run in fifty ended in another state."}}, "run_times": {"relaxation_and_ground_state": ["The learned potential PET-MAD, first guess at the structure, which DFT may not use (7 atoms): 11 s on 4 vCPUs (AMD EPYC).", "r²SCAN+rVV10 single point, 3 runs (7 atoms): from 6 s (3×3×3 k-mesh) to 17 s (4×4×4 k-mesh, spin-polarised) on 4 vCPUs (Intel Xeon), summing to 37 s.", "r²SCAN+rVV10 relaxation (7 atoms, 4×4×4 k-mesh, 6 steps): 15 s on 4 vCPUs (Intel Xeon).", "r²SCAN+rVV10 single point with band energies, 2 runs (7 atoms, 4×4×4 k-mesh): 12 s (bands at 19 k-points) and 15 s (bands at 54 k-points) on 4 vCPUs (Intel Xeon).", "r²SCAN+rVV10+SOC single point with band energies (7 atoms, 3×3×3 k-mesh, bands at 6 k-points): 12 s on 4 vCPUs (Intel Xeon).", "Together these used 6.8 vCPU-minutes."]}}